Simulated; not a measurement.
{"formula": "BaNi(PO4)2", "space_group": "P-3", "property": "electric field gradients and quadrupole couplings", "method": {"name": "r²SCAN+U (U = 2.4 eV on Ni)", "program": "our DFT code", "known_error": "In our tests on 74 crystals, none a known magnet or with a U, 83 quadrupole couplings lay typically 10% from the measured ones, but small ones can be far off, and in four salts with nearly degenerate d orbitals Fe's Mössbauer splittings were mostly 1.6 to 3 times too large."}, "notes": ["The gradients are for atoms at rest. Vzz is the tensor's principal value of largest size. A coupling is the size of eQVzz/h, for the isotope's tabulated quadrupole moment Q (Stone, IAEA, INDC(NDS)-0833, 2021). A site's number counts its element's sites in the structure's order.", "The gradient at Ni is less sure than the known error says. In our repeats of gradients over 0.3 × 10²¹ V/m² that passed our other checks, our DFT code's and VASP's sizes differed by over a quarter at 17 of 48 sites of Ni and 12 of 44 of Ir, against 4% of all others.", "The remaining notes are on the crystal's structure and ground state.", "In a compound of low-spin Fe, Co or Ni without moments, the gap in r²SCAN+U can be too wide as well as too narrow."], "caution": "The crystal's structure or ground state is in some doubt; see the notes after the results.", "values": {"sites": {"Ba": {"Vzz_1e21_V_per_m2": 7.9, "asymmetry": 0.0, "isotope": "137Ba", "quadrupole_coupling_size_MHz": 45.1, "highest_NQR_line_MHz": 22.5}, "Ni": {"Vzz_1e21_V_per_m2": -1.25, "asymmetry": 0.0, "isotope": "61Ni", "quadrupole_coupling_size_MHz": 4.9, "highest_NQR_line_MHz": 2.45}, "P": {"Vzz_1e21_V_per_m2": -1.35, "asymmetry": 0.0}, "O1": {"Vzz_1e21_V_per_m2": 6.95, "asymmetry": 0.0, "Vzz_axis": "along c (towards a neighbouring P)", "isotope": "17O", "quadrupole_coupling_size_MHz": 4.3, "highest_NQR_line_MHz": 1.29}, "O2": {"Vzz_1e21_V_per_m2": 12.6, "asymmetry": 0.66, "Vzz_axis": "at 29° to its shortest bond (to P)", "isotope": "17O", "quadrupole_coupling_size_MHz": 7.8, "highest_NQR_line_MHz": 2.18}}}, "structure": {"cell": {"a": 4.729, "c": 7.613}, "sites": [["Ba", "1a", 0, 0, 0], ["Ni", "1b", 0, 0, 0.5], ["P", "2d", "1/3", "2/3", 0.2959], ["O", "2d", "1/3", "2/3", 0.0956], ["O", "6g", 0.0427, 0.3326, 0.3522]], "relaxed_in": "r²SCAN+U (U = 2.4 eV on Ni)", "starting_structure": "a calculated one from the Alexandria database"}, "ground_state": {"method": "r²SCAN+U", "program": "our DFT code", "energy_above_hull_meV_per_atom": 119, "magnetic_order": "none", "kind_of_order_is_decided_in_this_method": false}, "notes_on_the_results": {"notes": ["By Löwdin's projections, O1's p orbital along the axis of Vzz holds 1.56 electrons, and the two across it 1.73 each on average; O2's p orbital along the axis of Vzz holds 1.48 electrons, and the two across it 1.77 each on average. These counts move charge from anions to cations, so they compare only between sites with like neighbours, and to about 0.03 electron. In our tests such counts followed large changes of a gradient, but not always those of about 10%.", "The remaining notes are on the crystal's structure and ground state.", "A rougher run with a net moment of 2 μB held in the primitive cell lay 105 meV per atom lower, so a state with moments probably lies lower."]}, "run_times": {"this_property": ["Our DFT code, r²SCAN+U single point with electric field gradients (12 atoms, 288 k-points): 20 s on 4 vCPUs (AMD EPYC).", "Our DFT code, r²SCAN+U single point (12 atoms, 288 k-points): 25 s on 4 vCPUs (AMD EPYC).", "Together these used 3.0 vCPU-minutes."]}}